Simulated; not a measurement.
{"formula": "MgZnSe2", "space_group": "Pmn2_1", "property": "relaxed structure and formation energy", "method": {"name": "r²SCAN+rVV10", "program": "dft", "known_error": "On compounds with a large volume per atom in our tests, it missed measured formation enthalpies by 0.06 eV per atom and volumes by 1.7% on average. Its competing phases and elements may have used one too. Put on one zero, their energies agreed within 0.13 meV per atom in nine of ten, but about one magnetic run in fifty ended in another state."}, "notes": ["A learned potential took the relaxation's first steps, and DFT finished it. No distortion of lower symmetry was looked for, except any that an order of spins or orbitals brings, so the crystal may be unstable against one.", "The hull is built from a list of measured and predicted phases of these elements, in the same method. Most of those were relaxed by a learned potential and then loosely by DFT, which in a few left the potential's cell as it was.", "A label such as Se1 counts that element's sites, in the structure's order.", "The formation energy is relative to hcp Mg, hcp Zn and trigonal Se.", "The gap in r²SCAN+rVV10 is typically 20 to 30% too narrow, by our tests."], "structure": {"cell": {"a": 4.08, "b": 8.203, "c": 5.783}, "sites": [["Mg", "2a", 0, 0.1315, 0], ["Zn", "2a", 0, 0.6188, 0.004], ["Se", "2a", 0, 0.3832, 0.264], ["Se", "2a", 0, 0.8679, 0.2374]], "relaxed_in": "r²SCAN+rVV10", "before_relaxation": {"source": "a calculated one from the Alexandria database", "space_group": "Pmn2_1", "cell": {"a": 4.139, "b": 8.315, "c": 5.87}, "sites": [["Mg", "2a", 0, 0.1311, 0], ["Zn", "2a", 0, 0.6198, 0.0053], ["Se", "2a", 0, 0.3824, 0.2637], ["Se", "2a", 0, 0.869, 0.2392]]}}, "values": {"formation_energy_eV_per_atom": -1.126, "energy_above_hull_meV_per_atom": 25, "cohesive_energy_eV_per_atom": 3.35, "band_gap_eV": 2.49, "gap_is_direct": true, "least_direct_gap_eV": 2.49, "density_g_per_cm3": 4.25, "volume_Å3_per_atom": 24.19, "magnetic_order": "none", "dimensions_of_bonding": 3, "is_polar": true, "nearest_neighbours_Å": {"Zn–Se": 2.45, "Mg–Se": 2.54}, "neighbours": {"Mg": "4 Se (2 at 2.54, 1 at 2.56 and 1 at 2.57 Å) [MgSe₄ tetrahedron]", "Zn": "4 Se (2 at 2.45 and 2 at 2.47 Å) [ZnSe₄ tetrahedron]", "Se1": "3 Zn (1 at 2.45 and 2 at 2.47 Å) and 1 Mg at 2.57 Å", "Se2": "1 Zn at 2.45 Å and 3 Mg (2 at 2.54 and 1 at 2.56 Å)"}, "shortest_distances_of_other_pairs_Å": {"Mg–Zn": 4.0}, "lowest_mixture_of_other_formulas": [{"formula": "MgSe", "space_group": "Fm-3m", "share_of_atoms": 0.5, "formation_energy_eV_per_atom": -1.473, "structure_is_from": "the Materials Project"}, {"formula": "ZnSe", "space_group": "F-43m", "share_of_atoms": 0.5, "formation_energy_eV_per_atom": -0.828, "structure_is_from": "the Materials Project"}], "energy_above_that_mixture_meV_per_atom": 25}, "notes_on_the_results": {"notes": ["Through its 4 Se, Mg shares corners with 6 Mg (Mg–Se–Mg 107 to 109°) and 6 Zn. Through its 4 Se, Zn shares corners with 6 Mg and 6 Zn (Zn–Se–Zn 111 to 112°).", "Another structure of this formula, one from Alexandria in space group Pna2_1, lies 1 meV per atom below the crystal, which counts as a tie, and has nearly the same volume.", "No moments survive from a start with parallel spins.", "The band gap is direct, at Γ."]}, "run_times": {"relaxation_and_ground_state": ["The learned potential PET-MAD, first guess at the structure, which DFT may not use (8 atoms): 11 s on 4 vCPUs (Intel Xeon).", "r²SCAN+rVV10 single point, 2 runs (8 atoms): 14 s (48 k-points, spin-polarised) and 26 s (210 k-points) on 4 vCPUs (Intel Xeon).", "r²SCAN+rVV10 relaxation (8 atoms, 48 k-points, 5 steps): 10 s on 4 vCPUs (Intel Xeon 6975P-C).", "r²SCAN+rVV10 single point with band energies, 2 runs (8 atoms, 48 k-points): 6 s (bands at 4 k-points) and 11 s (bands at 87 k-points) on 4 vCPUs.", "Together these used 5.2 vCPU-minutes."]}}